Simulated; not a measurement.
{"formula": "MoS2", "space_group": "R3m", "property": "a dopant's or impurity's charge states, levels and formation energy", "of": {"defect": "interstitial Cl"}, "series": ["Guests between the atoms in MoS2 (R3m)", "Cl between the atoms in different crystals"], "results": {"r²SCAN+rVV10": {"method": {"name": "r²SCAN+rVV10 supercell at one k-point, searched from several starting structures in PBEsol, corrected for its size, and set against HSE06's band edges, with the energies of the states that are stable or nearly so from a larger supercell of 96 atoms at four k-points", "program": "VASP 6.6.1 for the supercells and the alignment of the band edges, and our DFT code for the host's permittivities, gap in HSE06 and competing phases, with our own scripts for the search, the relaxations and the size correction", "known_error": "As it's run here, against 10 measured levels of interstitials (all in Si or Ge), this method was 0.08 eV off on average, or 7% of the gap (18% at worst), where guessing mid-gap is 27% off. Any that it didn't find in the gap (2) count as at its edge. That passed our mark. The tests of the method as it's run here weren't blind: the calculation, and our rules for which values count, were refined after results on those cases had been seen, though nothing was fitted to them. Formation energies were checked only for 8 interstitial 3d metals in Si, and were 0.43 eV (16%) from measured ones on average, and mostly too low.", "formation_energies": "They are VASP's, all shifted by under 0.01 eV, which is our DFT code's difference from it on single points at a charge of +1, each with its own elements. That is because VASP's PAW files here are lighter."}, "values": {"host_band_gap_in_HSE06_eV": 1.43, "stable_charges": [1, -1], "transition_levels": [{"charges": "+1/-1", "above_valence_band_eV": 0.73, "below_conduction_band_eV": 0.69}], "formation_energy_with_fermi_level_at_valence_band_top_eV": {"+1": 3.42, "0": 4.3, "-1": 4.89}, "formation_energy_with_fermi_level_in_mid_gap_eV": 4.14, "growth_for_these_energies": {"favours_the_defect": "most", "chemical_potentials_from_elements_at_0_K_eV": {"Cl": -1.2}, "in_equilibrium_with": ["Cl₂ gas at 1000 K and 1 bar"]}, "capture_of_a_carrier": {"check_of_the_relaxation_energy": {"method": "r²SCAN+rVV10 in VASP, on its own structures, corrected for each cell's size", "in_96_atoms_with_four_k_points_eV": 0.73, "note": "If the defect's level is nearly degenerate, those four can hide a real Jahn–Teller distortion, and that cell's value may itself be too low."}, "charge_before": 0, "captures": "electron", "zero_phonon_line_eV": 0.83, "mean_phonon_energy_meV": null, "huang_rhys_factor": null, "classical_barrier_to_nonradiative_capture_eV": null, "emission_peak_if_radiative_eV": null, "emission_width_at_300_K_eV": null}}, "bader_charges": {"method": "Bader's partition of r²SCAN+rVV10's density in our DFT code, on VASP's structures and spins, in units of e. They are usually much smaller than formal charges.", "by_the_cell's_charge": {"+1": {"guest": -0.2, "nearest_neighbours": [{"element": "S", "count": 1, "mean_charge": -0.23, "in_the_perfect_crystal": -0.66}]}, "−1": {"guest": -0.42, "nearest_neighbours": [{"element": "S", "count": 6, "mean_charge": -0.6, "in_the_perfect_crystal": -0.66}]}}}, "second_code": {"method": "Our DFT code repeated the stable states in r²SCAN+rVV10 as single points on VASP's structures and spins, with its own PAW files and its own energies of the elements. It then searched each for a lower electronic state, with the spin free and the atoms held. The structures, the band edges, any change in a larger supercell and any hydrogen-like estimate are taken from the first calculation, so those aren't checked.", "levels_above_valence_band": {"(+1/−1)": {"VASP_eV": 0.73, "dft_eV": 0.72, "difference_as_percent_of_the_gap": -1.1}}, "formation_energy_from_the_elements_in_mid_gap": {"VASP_eV": 2.94, "dft_eV": 2.94, "difference_as_percent": -0.1}, "search_by_charge": {"+1": "It found no state more than 0.05 eV lower.", "−1": "It found no state more than 0.05 eV lower."}}}, "HSE06": {"method": {"name": "HSE06 supercell at one k-point, with the atoms relaxed from where r²SCAN+rVV10 left them after a search in PBEsol, and corrected for its size, with r²SCAN+rVV10's changes of energy in a larger supercell of 96 atoms at four k-points", "program": "Our DFT code, after the semilocal runs in VASP 6.6.1, with our own scripts for the search, the relaxations and the size correction", "known_error": "As it's run here, against 9 measured levels of interstitials (all in Si or Ge), this method was 0.13 eV off on average, or 12% of the gap (28% at worst), where guessing mid-gap is 26% off. Any that it didn't find in the gap (2) count as at its edge. That missed our pass mark, since it lacked over a fifth of the levels. It gave no value for 1 more. The tests of the method as it's run here weren't blind: the calculation, and our rules for which values count, were refined after results on those cases had been seen, though nothing was fitted to them."}, "values": {"host_band_gap_eV": 1.3, "stable_charges": [1, -1], "transition_levels": [{"charges": "+1/-1", "above_valence_band_eV": 0.69, "below_conduction_band_eV": 0.61}]}}, "DD-RSH-CAM": {"method": {"name": "DD-RSH-CAM supercell at one k-point, with the atoms relaxed from where r²SCAN+rVV10 left them after a search in PBEsol, and corrected for its size, with r²SCAN+rVV10's changes of energy in a larger supercell of 96 atoms at four k-points", "program": "Our DFT code, after the semilocal runs in VASP 6.6.1, with our own scripts for the search, the relaxations and the size correction", "known_error": "As it's run here, against 9 measured levels of interstitials (all in Si or Ge), this method was 0.23 eV off on average, or 20% of the gap (54% at worst), and mostly too high, where guessing mid-gap is 26% off. Any that it didn't find in the gap (2) count as at its edge. That missed our pass mark, since it lacked over a fifth of the levels. It gave no value for 1 more. The tests of the method as it's run here weren't blind: the calculation, and our rules for which values count, were refined after results on those cases had been seen, though nothing was fitted to them."}, "values": {"host_band_gap_eV": 1.32, "stable_charges": [1, -1], "transition_levels": [{"charges": "+1/-1", "above_valence_band_eV": 0.68, "below_conduction_band_eV": 0.64}]}}}, "formation_energy_from_the_elements_in_mid_gap": {"about": "The guest comes from its element at 0 K, and any atom that it replaces returns to its own, so no compound limits their chemical potentials. The Fermi level is in the middle of HSE06's gap, and each method has its own lowest charge there. The elements have r²SCAN's structures and magnetic orders in each method, but for weak moments and moves worth under 0.05 eV, and any change that r²SCAN found in a larger supercell is added in each. Unless it's noted otherwise, the r²SCAN and rev-vdW-DF2 values are VASP's, shifted by our DFT code's difference from it on single points in r²SCAN. The HSE06 value comes from the same code and supercells as its levels, with no dispersion forces. The rev-vdW-DF2 value comes from single points in VASP on r²SCAN's structures and spins, at each charge within 0.5 eV of the lowest in r²SCAN. HSE06's and rev-vdW-DF2's formation energies haven't been checked against measurements. The charge in mid-gap is +1 in r²SCAN+rVV10, +1 in HSE06, −1 in rev-vdW-DF2.", "r²SCAN+rVV10": {"program": "VASP, shifted towards our DFT code", "charge": 1, "energy_eV": 2.94}, "HSE06": {"program": "our DFT code", "charge": 1, "energy_eV": 3.29, "by_charge_with_fermi_level_at_valence_band_top_eV": {"+1": 2.64, "−1": 4.02}}, "rev-vdW-DF2": {"program": "VASP, shifted towards our DFT code", "charge": -1, "energy_eV": 2.69}, "agreement": {"on_the_sign": "they agree", "spread_eV": 0.6, "spread_as_percent_of_the_mean_size": 20}}, "explaining_quantities": {"about": "These are for the first supercell, and the charges that came out stable, except those whose energy is only an estimate. Each functional relaxes from the last one's structure, and stops once it's predicted to gain under 8 meV more (16 in r²SCAN, after its first step), so distances may be a few hundredths of an Å off its own minimum, or still the last one's. One k-point can split bonds that should be equal, by as much as 6% for a soft centre in a narrow gap, and so a splitting of that size doesn't show a real distortion. A guest's move off its site may be false too. Orbitals are Kohn–Sham ones at the supercell's one k-point, which misses the band edges, and count from that functional's own valence-band top with no correction for the cell's charge, so they aren't transition levels. The nearest atoms needn't all be bonded.", "host_band_edges_on_r²SCAN+rVV10's_structure_with_the_mean_potentials_aligned": {"r²SCAN+rVV10": {"valence_band_top_eV": 0.0, "conduction_band_bottom_eV": 1.03}, "HSE06": {"valence_band_top_eV": -0.29, "conduction_band_bottom_eV": 1.14}}, "host_static_permittivity_in_r²SCAN_principal_values": [5.9, 14.9, 14.9], "r²SCAN+rVV10": {"moments_and_shares": "within VASP's atomic spheres", "by_charge": {"+1": {"nearest_atoms_Å": {"S": [1.91, 2.64, 2.72, 2.72]}, "largest_move_of_a_host_atom_Å": 0.59, "the_cell's_moment_μB": 0, "highest_filled_orbital": {"eV": -0.54, "percent_on_the_guest": 0}, "lowest_empty_orbital": {"eV": 0.99, "percent_on_the_guest": 2}}, "-1": {"nearest_atoms_Å": {"S": [2.49, 2.52, 2.52, 2.61, 2.61, 2.62]}, "largest_move_of_a_host_atom_Å": 0.23, "the_cell's_moment_μB": 0, "highest_filled_orbital": {"eV": -0.33, "percent_on_the_guest": 21}, "lowest_empty_orbital": {"eV": 1.14, "percent_on_the_guest": 0}}}}, "HSE06": {"moments_and_shares": "Hirshfeld's and Voronoi's, in our DFT code", "by_charge": {"+1": {"nearest_atoms_Å": {"S": [1.91, 2.64, 2.71, 2.72]}, "largest_move_of_a_host_atom_Å": 0.57, "the_cell's_moment_μB": 0, "highest_filled_orbital": {"eV": -0.62, "percent_on_the_guest": 0}, "lowest_empty_orbital": {"eV": 1.33, "percent_on_the_guest": 0}}, "-1": {"nearest_atoms_Å": {"S": [2.5, 2.52, 2.52, 2.61, 2.61, 2.62]}, "largest_move_of_a_host_atom_Å": 0.22, "the_cell's_moment_μB": 0, "highest_filled_orbital": {"eV": -0.42, "percent_on_the_guest": 18}, "lowest_empty_orbital": {"eV": 1.47, "percent_on_the_guest": 0}}}}, "DD-RSH-CAM": {"moments_and_shares": "Hirshfeld's and Voronoi's, in our DFT code", "by_charge": {"+1": {"nearest_atoms_Å": {"S": [1.91, 2.64, 2.71, 2.72]}, "largest_move_of_a_host_atom_Å": 0.57, "the_cell's_moment_μB": 0, "highest_filled_orbital": {"eV": -0.59, "percent_on_the_guest": 0}, "lowest_empty_orbital": {"eV": 1.35, "percent_on_the_guest": 0}}, "-1": {"nearest_atoms_Å": {"S": [2.5, 2.52, 2.52, 2.61, 2.61, 2.62]}, "largest_move_of_a_host_atom_Å": 0.22, "the_cell's_moment_μB": 0, "highest_filled_orbital": {"eV": -0.42, "percent_on_the_guest": 18}, "lowest_empty_orbital": {"eV": 1.49, "percent_on_the_guest": 0}}}}}, "structure": {"host": {"relaxed_in": "r²SCAN+rVV10", "relaxed_by": "our DFT code", "cell": {"a": 3.175, "c": 18.585}, "sites": [["Mo", "3a", 0, 0, 0], ["S", "3a", 0, 0, 0.2497], ["S", "3a", 0, 0, 0.417]], "starting_structure": "a measured one from the Crystallography Open Database"}, "defect_in_r²SCAN+rVV10": {"supercell_vectors_Å": [[6.351, -3.667, -6.195], [0.0, 7.333, -6.195], [6.351, 3.667, 6.195]], "the_16_nearest_atoms_from_the_guest_by_charge_Å": {"+1": [["S", 0.08, -0.04, -1.91], ["S", -1.53, 0.88, 1.96], ["S", 1.69, 0.88, 1.94], ["S", 0.08, -1.91, 1.93], ["S", -1.53, 2.63, -1.37], ["S", -3.05, 0.0, -1.37], ["S", 1.69, 2.64, -1.36], ["S", -1.44, -2.79, -1.35], ["S", 1.6, -2.79, -1.35], ["S", 3.21, 0.0, -1.35], ["Mo", -1.61, 0.93, -3.07], ["Mo", 0.08, -2.01, -3.05], ["Mo", 1.78, 0.93, -3.06], ["Mo", 0.08, 1.8, 3.45], ["Mo", -1.51, -0.98, 3.45], ["Mo", 1.68, -0.98, 3.44]], "-1": [["S", 0.0, -1.88, -1.63], ["S", -1.65, 0.97, -1.64], ["S", 1.65, 0.97, -1.64], ["S", -1.59, -0.9, 1.86], ["S", 1.6, -0.9, 1.86], ["S", 0.0, 1.85, 1.85], ["Mo", 0.0, 0.02, 3.41], ["Mo", -1.59, -0.9, -3.11], ["Mo", 1.59, -0.9, -3.11], ["Mo", 0.0, 1.86, -3.11], ["S", -3.09, -1.76, -1.42], ["S", 3.09, -1.76, -1.42], ["S", 0.0, 3.59, -1.41], ["S", 0.0, -3.56, 1.66], ["S", -3.1, 1.81, 1.66], ["S", 3.1, 1.81, 1.66]]}}}, "notes": {"on all the methods": ["Charges from +1 to −1 were calculated, in a supercell of 48 atoms whose images lie 9.6 Å apart. There, at one mean-value k-point, away from Γ, VASP relaxed 59 defect structures with PBEsol, and then, with r²SCAN+rVV10, the best at each charge that the defect held. A relaxation stops, often at its first step in the second functional, once it is predicted to gain under 4 meV more in the first or 8 meV in the second (16 after its first step), and that gain is counted. One that runs out of steps may have up to 50 meV left. The size correction (after Kumagai and Oba) uses a static permittivity of 5.9 to 14.9 by axis. That correction takes the crystal as uniform, and served for the search's comparisons of sites, structures and spins in PBEsol and r²SCAN+rVV10, and for relaxation energies. For the formation energies and levels it was then replaced, in each functional and supercell, by a like correction for a Gaussian charge in a stack of dielectric slabs, one for each layer, with 0.7 Å of vacuum between them and the same overall permittivities. That includes a dipole across the nearest gap between layers, whose size was matched to the far atoms' potentials. None of the tests against measurements used the slabs. Of the structures in PBEsol, 36 began from random places, at charges of +1, 0 and −1. Where PBEsol left other forms near the best there, the lowest few were relaxed in r²SCAN+rVV10 too. Last, three in PBEsol began from the best structure of a nearby charge. That stage, with its finds carried to nearby charges, lowered the first supercell's own state by 0.20 eV at 0. Since the first supercell's size can decide between close structures, three more of them, at a charge of +1, were relaxed in r²SCAN+rVV10 in a larger one too. No clearly lower state came of that.", "Each layer's mean position in its plane was held, since in a supercell one defect can make whole layers slide, as it couldn't in a large crystal.", "Only its likeliest places and some random ones were calculated, so a lower one may have been missed.", "A guest that takes a host atom's site, and leaves that atom between the others, can count as this defect too, but the search often misses such forms. The values aren't compared with those of the two as separate defects, which may cost less.", "Only the nearest neighbours are listed, so longer bonds may be left out.", "Every value leaves out spin–orbit coupling, which in r²SCAN+rVV10 narrows the host's gap by 0.03 eV (3%).", "The host was relaxed with its symmetry kept. On a coarser k-mesh that both codes took, VASP's gap with the supercell's PAW files differs from our DFT code's in HSE06 by +0.014 eV (+1.0%), and in DD-RSH-CAM by +0.005 eV (+0.4%).", "DD-RSH-CAM's share of exact exchange comes from the electronic permittivity in r²SCAN, and wasn't made self-consistent. Fitted to the screening in the random-phase approximation on r²SCAN's bands, its inverse range is 1.39 Å⁻¹.", "The search can still miss a lower structure. In 91 settled defects of a random sample, twelve further random starting structures at each charge that they held lowered the least energy at some Fermi level by over 0.1 eV in 11, in r²SCAN's first supercell. The median of those falls was 0.4 eV (17% of the gap), and the largest 1.9 eV. Counting unstable charges too, 27 of 424 states fell by over 0.1 eV. This record's values include no such further random structures.", "At a charge of 0, the stage with random starts replaced the search's earlier state, for a gain of under 0.5 eV. That earlier state didn't go on to any larger supercell or hybrid, where it could be the lower. ", "To scale any error here, 0.1 eV is 7% of this crystal's gap in HSE06. The tests and other runs of ours that the methods' notes cite mostly used earlier builds of the programs."], "on r²SCAN+rVV10": ["Aligned by the mean electrostatic potential, HSE06's valence-band top lies 0.29 eV below r²SCAN+rVV10's, and its conduction-band bottom 0.11 eV above r²SCAN+rVV10's, whose gap is 1.03 eV with the supercell's settings. Unless it is said below, a deep level stays put while those edges move, so its depth changes by that edge's shift.", "With r²SCAN+rVV10, VASP also relaxed the states that are stable or nearly so in a larger supercell, of 96 atoms whose images lie 12.7 Å apart, and corrected them likewise. That changed their energies by −0.32 eV at +1, −0.29 eV at 0 and −0.27 eV at −1. In that cell they and the perfect crystal were last relaxed with four k-points in place of one, which by itself changed their energies by up to 0.04 eV. The results include those changes, while the structures and the relaxation that follows a capture are the first cell's. Any other charge takes the change of the nearest one that was repeated. Counting from the valence-band top, the first cell alone gave (+1/−1) at 0.71 eV. A still larger cell might move the formation energy by up to as much again, either way.", "The level (+1/−1) takes more than one electron at once (negative U), and there the charge 0 lies 0.14 eV higher.", "At a charge of −1, it has 6 S at 2.49 to 2.62 Å. At a charge of +1, it has 1 S at 1.91 Å.", "From its element at 0 K, whatever else that would form, it costs 1.20 eV less.", "At a charge of 0 the defect can capture an electron from the conduction-band bottom, which frees 0.83 eV. The atoms then rearrange, by 10.2 amu^½ Å in mass-weighted distance, and give 0.82 eV to phonons, so the emission peaks at 0.01 eV. An atom moves by 1.5 Å or more, even to the nearest copy of the final structure. Any error in HSE06's gap passes into these energies. So this capture's relaxation probably includes a step from one well to another, which one pair of parabolas doesn't describe, and no phonon energy, Huang–Rhys factor, barrier or width is given. This capture is at the level (0/−1), 0.60 eV above the valence-band top and 0.83 eV below the conduction-band bottom. That isn't among the levels above, since the state at a charge of 0 misses being stable by 0.14 eV where it comes nearest. In that state, with one unpaired electron and 63% of the atoms' spin on one Cl, three Mo and one S, it has 2 S at 2.16 Å. With the atoms held, the captured electron's level lies near its band as the supercell's own run has that, which needn't be at the edge from which these energies count. So it may be mixed with that band's states, which would weaken the forces, and the phonons' energy, the Huang–Rhys factor and any emission's width aren't settled. By these energies so much of what the capture frees goes to phonons that it would hardly give light, so its peak is only for information. In our tests of an earlier version of this method in GaN, emission peaks were 0.15 to 0.9 eV too low, or 4 to 26% of its gap.", "Cl₂ is taken as no richer than at 1000 K and 1 bar, and all else is at 0 K.", "The supercell's shape and volume were held, and the strain around this Cl reaches its images, so the formation energies may be too high or too low.", "The chemical potentials rest on energies at 0 K in r²SCAN+rVV10, by our DFT code, of the elements, the host and any competing phases, each relaxed within its symmetry and searched for lower magnetic states in small cells. Those phases were picked from lists of known and predicted crystals by earlier calculations and learned potentials' estimates, so one may have been missed. Unmeasured cells that seem to be only the host with a little of the guest weren't counted."], "on HSE06": ["Our DFT code then relaxed the perfect cell and three of the defect's structures in HSE06, on the same lattice but without dispersion forces. The perfect cell's atoms moved by up to 0.02 Å, which gained 0.12 eV, and the defect's structures were given the same moves beforehand. The valence-band top and the gap of 1.30 eV are HSE06's by our DFT code for the crystal's own cell, whose atoms were relaxed likewise, but on a k-mesh and with its symmetry kept. That narrowed the gap by 0.13 eV.", "At each structure's end our DFT code searched for a lower electronic state, with the net spin free. The atoms were held in that search, so it can miss a state that is lower only once they have moved. For the states that count it found none more than 0.03 eV lower.", "With r²SCAN+rVV10, VASP also relaxed the states that are stable or nearly so in a larger supercell, of 96 atoms whose images lie 12.7 Å apart, and corrected them likewise. That changed their energies by −0.32 eV at +1, −0.29 eV at 0 and −0.27 eV at −1. In that cell they and the perfect crystal were last relaxed with four k-points in place of one, which by itself changed their energies by up to 0.04 eV. HSE06 wasn't run in that cell, and its energies at those charges are given the same changes. Any other charge takes the change of the nearest one that was repeated.", "As the Fermi level rises through the gap, the defect's charge goes from +1 to −1. (+1/−1) lies 0.69 eV above the valence-band top and 0.61 eV below the conduction-band bottom. It takes more than one electron at once (negative U), and there the charge 0 lies 0.22 eV higher.", "Counting from the valence-band top, the study from r²SCAN+rVV10's energies, in HSE06's gap of 1.43 eV on r²SCAN's structure, has (+1/−1) at 0.73 eV.", "At a charge of −1, it has 6 S at 2.50 to 2.62 Å. At a charge of +1, it has 1 S at 1.91 Å.", "The defect's own relaxation in HSE06 gained 0.02 eV at +1, 0.01 eV at 0 and 0.01 eV at −1.", "The following capture's numbers are only for information, and aren't settled, since one of its two states isn't counted as stable. At a charge of 0 the defect can capture an electron from the conduction-band bottom, which frees 0.82 eV. The atoms then rearrange, by 10.2 amu^½ Å in mass-weighted distance, and give 0.93 eV to phonons, which is more than that, so it gives off no light. An atom moves by 1.5 Å or more, even to the nearest copy of the final structure. Any error in HSE06's gap passes into these energies. So this capture's relaxation probably includes a step from one well to another, which one pair of parabolas doesn't describe, and no phonon energy, Huang–Rhys factor, barrier or width is given. This capture is at the level (0/−1), 0.47 eV above the valence-band top and 0.82 eV below the conduction-band bottom. That isn't among the levels above, since the state at a charge of 0 misses being stable by 0.22 eV where it comes nearest. In that state, with one unpaired electron and 70% of the atoms' spin on one Cl, three Mo and two S, it has 2 S at 2.17 Å."], "on DD-RSH-CAM": ["Our DFT code then relaxed the perfect cell and three of the defect's structures in DD-RSH-CAM, on the same lattice but without dispersion forces. The perfect cell's atoms moved by up to 0.02 Å, which gained 0.13 eV, and the defect's structures were given the same moves beforehand. The valence-band top and the gap of 1.32 eV are DD-RSH-CAM's by our DFT code for the crystal's own cell, whose atoms were relaxed likewise, but on a k-mesh and with its symmetry kept. That narrowed the gap by 0.13 eV. DD-RSH-CAM's share of exact exchange falls from 100% at short range to 8% at long range, which is the inverse of the crystal's electronic permittivity, and is half way between at 0.3 Å. Where a band edge is made of d levels whose shell isn't full, DD-RSH-CAM's gap can be far too wide: by 1 to 3 eV in the monoxides from MnO to NiO (Liu et al., 2020, J. Phys.: Condens. Matter 32, 015502). In our tests it is 0.7 eV too wide in TiO₂, whose shell is empty, and in LiCoO₂, whose cobalt has no moment, it is 6.5 eV where HSE06 gives 4.2.", "At each structure's end our DFT code searched for a lower electronic state, with the net spin free. The atoms were held in that search, so it can miss a state that is lower only once they have moved. For the states that count it found none more than 0.03 eV lower.", "With r²SCAN+rVV10, VASP also relaxed the states that are stable or nearly so in a larger supercell, of 96 atoms whose images lie 12.7 Å apart, and corrected them likewise. That changed their energies by −0.32 eV at +1, −0.29 eV at 0 and −0.27 eV at −1. In that cell they and the perfect crystal were last relaxed with four k-points in place of one, which by itself changed their energies by up to 0.04 eV. DD-RSH-CAM wasn't run in that cell, and its energies at those charges are given the same changes. Any other charge takes the change of the nearest one that was repeated.", "As the Fermi level rises through the gap, the defect's charge goes from +1 to −1. (+1/−1) lies 0.68 eV above the valence-band top and 0.64 eV below the conduction-band bottom. It takes more than one electron at once (negative U), and there the charge 0 lies 0.20 eV higher.", "Counting from the valence-band top, the study from r²SCAN+rVV10's energies, in HSE06's gap of 1.4 eV, has (+1/−1) at 0.73 eV. That puts (+1/−1) 0.69 eV below HSE06's conduction-band bottom.", "At a charge of −1, it has 6 S at 2.50 to 2.62 Å. At a charge of +1, it has 1 S at 1.91 Å.", "The defect's own relaxation in DD-RSH-CAM gained 0.01 eV at +1, 0.01 eV at 0 and 0.01 eV at −1.", "The following capture's numbers are only for information, and aren't settled, since one of its two states isn't counted as stable. At a charge of 0 the defect can capture an electron from the conduction-band bottom, which frees 0.84 eV. The atoms then rearrange, by 10.2 amu^½ Å in mass-weighted distance, and give 0.90 eV to phonons, which is more than that, so it gives off no light. An atom moves by 1.5 Å or more, even to the nearest copy of the final structure. Any error in DD-RSH-CAM's gap passes into these energies. So this capture's relaxation probably includes a step from one well to another, which one pair of parabolas doesn't describe, and no phonon energy, Huang–Rhys factor, barrier or width is given. This capture is at the level (0/−1), 0.48 eV above the valence-band top and 0.84 eV below the conduction-band bottom. That isn't among the levels above, since the state at a charge of 0 misses being stable by 0.20 eV where it comes nearest. In that state, with one unpaired electron and 68% of the atoms' spin on one Cl, three Mo and two S, it has 2 S at 2.17 Å."]}, "run_times": ["HSE06 single point, with a search for lower states, in our DFT code, 2 runs (48 to 49 atoms): 118 to 719 s each on 8 vCPUs (AMD EPYC, Intel Xeon).", "HSE06 relaxation, with a search for lower states, in our DFT code, 4 runs (48 to 49 atoms): 346 to 1,076 s each on 8 vCPUs (Intel Xeon).", "HSE06 band edges of the host in our DFT code, 2 runs (3 atoms): 21 to 24 s each on 16 vCPUs (Intel Xeon).", "HSE06 relaxation of the host's own cell in our DFT code (3 atoms): 12 s on 8 vCPUs (AMD EPYC).", "DD-RSH-CAM single point, with a search for lower states, in our DFT code, 2 runs (48 to 49 atoms): 109 to 2,020 s each on 8 vCPUs (AMD EPYC, Intel Xeon).", "DD-RSH-CAM relaxation, with a search for lower states, in our DFT code, 4 runs (48 to 49 atoms): 122 to 1,076 s each on 8 vCPUs (AMD EPYC, Intel Xeon).", "DD-RSH-CAM band edges of the host in our DFT code, 2 runs (3 atoms): 17 to 25 s each on 16 vCPUs (AMD EPYC, Intel Xeon).", "DD-RSH-CAM relaxation of the host's own cell in our DFT code (3 atoms): 15 s on 8 vCPUs (Intel Xeon).", "HSE06 single point of a reference in our DFT code (2 atoms): 5 s on 8 vCPUs (AMD EPYC).", "r²SCAN+rVV10 single point, with a search for lower states, in our DFT code, 3 runs (48 to 49 atoms): 50 to 76 s each on 8 vCPUs (AMD EPYC).", "r²SCAN+rVV10 single point of a reference in our DFT code (2 atoms): 4 s on 8 vCPUs (AMD EPYC)."]}